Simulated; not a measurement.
{"formula": "Sc5GeS4", "space_group": "I4/m", "property": "plasma frequency and Fermi velocity", "method": {"name": "r²SCAN", "program": "The DFT code and BoltzTraP2 26.3.1", "known_error": "In our tests on 28 metals, its plasma frequencies missed the measured ones by 13% in the median and were mostly too high, most of all in the magnets Fe and FeSn, at 1.7 and 2.6 times the measured."}, "notes": ["BoltzTraP2 interpolated the bands from 3162 irreducible k-points. The sums over the Fermi surface are at 300 K, without spin–orbit coupling. The plasma frequency is Drude's, unscreened. All electrons are taken to have one mean free path λ, which isn't calculated. Correlations that make electrons heavier are left out."], "structure": {"cell": {"a": 8.351, "c": 5.269}, "sites": [["Sc", "2a", 0, 0, 0], ["Sc", "8h", 0.2007, 0.4003, 0], ["Ge", "2b", 0, 0, 0.5], ["S", "8h", 0.0998, 0.6986, 0]], "relaxed_in": "r²SCAN", "starting_structure": "a calculated one from the Alexandria database"}, "values": {"plasma_frequency_eV": 4.71, "rms_fermi_velocity_1e5_m_per_s": 6.05, "resistivity_times_mean_free_path_1e-16_ohm_m2": 14.1, "lowest_plasma_frequency_eV": 4.48, "highest_plasma_frequency_eV": 5.14, "resistivity_times_mean_free_path_along_best_axis_1e-16_ohm_m2": 12.0, "resistivity_times_mean_free_path_along_worst_axis_1e-16_ohm_m2": 15.4}, "ground_state": {"method": "r²SCAN", "program": "dft", "energy_above_hull_meV_per_atom": 5, "magnetic_order": "none"}, "notes_on_the_results": {"notes": ["The plasma frequency is 4.48 eV in the ab plane and 5.14 along c, with a root mean square of 4.71.", "The resistivity times λ is 15.4 × 10⁻¹⁶ Ω m² in the ab plane and 12.0 along c, with a harmonic mean of 14.1."]}, "run_times": {"this_property": ["r²SCAN single point with band energies (10 atoms, 256 k-points, bands at 60 k-points): 11 s on 4 vCPUs (AMD EPYC).", "r²SCAN single point with band energies, 9 runs (10 atoms, 256 k-points): from 11 s (bands at 320 k-points) to 32 s (bands at 1,581 k-points) on 16 vCPUs (AMD EPYC), summing to 2.7 min.", "BoltzTraP2, band interpolation and Boltzmann transport, 5 runs (10 atoms, 8 bands): from 5 s (60 irreducible k-points) to 67 s (3,162 irreducible k-points) on 4 vCPUs (AMD EPYC), summing to 97 s.", "Together these used 50 vCPU-minutes."]}}